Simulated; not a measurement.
{"formula": "Y6RuBi2", "space_group": "P-62m", "property": "orbital make-up of the electronic states", "method": {"name": "r²SCAN+rVV10, with Löwdin's projections of the states", "program": "our DFT code", "known_error": "In our tests on 61 crystals, our DFT code and VASP agreed within 0.05 eV on a centre and 1 point on a share nine times in ten, but another choice of orbitals often changes a share by 10 to 60% of itself, and typically moves a centre by 0.1 eV, or by 0.3 for an early metal's d and 0.7 for a metal's p."}, "notes": ["Our DFT code projects the states on free atoms' orbitals, made orthogonal by Löwdin's method, and our own script averages over energy, so counts and shares are approximate.", "A shell's centre is the mean energy of the middle 80% of its filled states, over all its element's atoms, and its marks are the means around their 10% and 90% points. Its count includes its share of the bonds, so a formally empty shell has one too.", "Energies are from the Fermi level, and states are counted down to −12 eV, or −17 for Y 4d, Bi 6s and Bi 6p. A shell may have gaps between its marks, so its centre is a mean and needn't be a level. Weight in a distant band can pull a mark far out, and the centre too.", "Densities of states are of both spins, and are converged to about 5%, except beside narrow peaks and in dips. Those at the Fermi level are averaged over about 0.1 eV, so beside a steep edge they take in its tail.", "The rest of the states lies in shells that aren't named, such as most elements' outer s, or in no orbital, as between the atoms. Most metals' empty p shells aren't projected on, so their neighbours' counts and shares take in part of that weight.", "The d shell of Y is wide enough to take in part of the neighbours' states, so its weight in the filled states and at the Fermi level can be too high.", "These states are calculated without spin–orbit coupling, which would split Bi 6p."], "caution": "The crystal's structure or ground state is in some doubt; see the notes after the results.", "values": {"filled_shells": {"Y 4d": {"electrons_per_atom": 2.0, "centre_eV": -1.7, "lower_mark_eV": -4.4, "upper_mark_eV": -0.2}, "Ru 4d": {"electrons_per_atom": 7.5, "centre_eV": -1.95, "lower_mark_eV": -2.5, "upper_mark_eV": -1.2}, "Bi 6s": {"electrons_per_atom": 1.6, "centre_eV": -11.35, "lower_mark_eV": -11.6, "upper_mark_eV": -10.3}, "Bi 6p": {"electrons_per_atom": 3.8, "centre_eV": -2.98, "lower_mark_eV": -4.2, "upper_mark_eV": -1.4}}, "states_at_the_fermi_level_per_eV_per_atom": 0.6, "mean_states_per_eV_per_atom_in_ranges_from_the_fermi_level": {"−1.5 to 0 eV": 0.64, "−0.3 to 0 eV": 0.9, "0 to 0.3 eV": 0.54, "0 to 1.5 eV": 0.84}, "shares_at_the_fermi_level_percent": {"Y 4d": 75, "Ru 4d": 9, "Bi 6p": 3, "the rest": 13}, "states_at_the_fermi_level_per_eV_per_atom_of_its_element": {"Y 4d": 0.67, "Ru 4d": 0.48, "Bi 6s": 0.01, "Bi 6p": 0.08}}, "structure": {"cell": {"a": 8.338, "c": 4.179}, "sites": [["Y", "3f", 0.3968, 0, 0], ["Y", "3g", 0.7644, 0, 0.5], ["Ru", "1a", 0, 0, 0], ["Bi", "2d", "1/3", "2/3", 0.5]], "relaxed_in": "r²SCAN+rVV10", "starting_structure": "a calculated one from the Open Quantum Materials Database"}, "ground_state": {"method": "r²SCAN+rVV10", "program": "our DFT code", "energy_above_hull_meV_per_atom": 7, "magnetic_order": "ferromagnetic"}, "notes_on_the_results": {"notes": ["Within 1.5 eV of the Fermi level the density of states, per eV and atom and averaged over about 0.1 eV, is highest (1.23) at +0.55 eV. Within 1.5 eV of the Fermi level it is lowest (0.34) at −1.40 eV.", "The remaining notes are on the crystal's structure and ground state.", "DFT often gives a metal weak moments that the real one lacks, so this one's may not be real."]}, "run_times": {"this_property": ["Our DFT code, r²SCAN+rVV10 single point with density of states (9 atoms, 225 k-points, 1,296-point k-mesh for the density of states, spin-polarised): 2.6 min on 16 vCPUs (AMD EPYC)."]}}